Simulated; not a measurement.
{"formula": "Ba2Ni4Ga3Sn", "space_group": "P-4m2", "property": "relaxed structure and formation energy", "method": {"name": "r²SCAN", "program": "dft", "known_error": "On alloys and other crystals with few anions or none in our tests, it missed measured formation enthalpies by 0.05 eV per atom and volumes by 1.5% on average. Its competing phases and elements may have used any of our builds. Put on one zero, their energies agreed within 0.13 meV per atom in nine of ten, but about one magnetic run in fifty ended in another state."}, "notes": ["The values with spin–orbit coupling rest on a further run, with no atom moved. All the others leave it out.", "The hull is built from a list of measured and predicted phases of these elements, in the same method. Most of those were relaxed by a learned potential and then loosely by DFT, which in a few left the potential's cell as it was.", "In our tests the cohesive energies of 22 transition metals missed by 0.4 eV per atom on average, and a compound carries its elements' errors in proportion.", "The states at the Fermi level are averaged over about 0.1 eV.", "A label such as Ni1 counts that element's sites, in the structure's order.", "Our list of phases has no other structure of this formula, so none was compared.", "r²SCAN puts grey tin, the reference for Sn, about 0.1 eV per atom too far below white tin, the metal (against the real difference in Mehl et al., arXiv:2010.07168). So a metal's formation energy can be about 0.1 eV too high for each Sn atom, as our fit to measured intermetallics also finds, with a wide scatter. That changes its energy above the hull only where elemental Sn is a competing phase."], "values": {"formation_energy_eV_per_atom": -0.295, "energy_above_hull_meV_per_atom": 205, "cohesive_energy_eV_per_atom": 3.74, "band_gap_eV": 0.0, "states_at_fermi_level_per_eV_per_atom": 0.61, "unenhanced_sommerfeld_coefficient_mJ_per_K2_per_mol_of_atoms": 1.45, "density_g_per_cm3": 7.0, "volume_Å3_per_atom": 19.87, "magnetic_order": "none", "formation_energy_with_spin_orbit_eV_per_atom": -0.296, "band_gap_with_spin_orbit_eV": 0.0, "states_at_fermi_level_with_spin_orbit_per_eV_per_atom": 0.61, "dimensions_of_bonding": 3, "is_polar": false, "nearest_neighbours_Å": {"Ni–Ga": 2.44, "Ni–Sn": 2.57, "Ba–Ni": 3.29}, "neighbours": {"Ba": "8 Ni (4 at 3.29 and 4 at 3.39 Å), 7 Ga (4 at 3.39, 2 at 3.49 and 1 at 3.54 Å) and 2 Sn at 3.49 Å", "Ni1 and Ni2": "4 Ga at 2.44 Å, 4 Ni at 3.09 Å and 4 Ba at 3.29 Å", "Ni3": "3 Ga (2 at 2.57 and 1 at 2.76 Å), 2 Sn at 2.57 Å and 4 Ba at 3.39 Å", "Ga1": "4 Ni at 2.57 Å, 4 Sn at 3.09 Å and 4 Ba at 3.49 Å [distorted cuboctahedron]", "Ga2": "5 Ni (4 at 2.44 and 1 at 2.76 Å) and 5 Ba (4 at 3.39 and 1 at 3.54 Å)", "Sn": "4 Ni at 2.57 Å, 4 Ga at 3.09 Å and 4 Ba at 3.49 Å [distorted cuboctahedron]"}, "shortest_distances_of_other_pairs_Å": {"Ga–Ga": 3.77}, "lowest_mixture_of_other_formulas": [{"formula": "Ni13Ga9", "space_group": "C2/m", "share_of_atoms": 0.629, "formation_energy_eV_per_atom": -0.376, "structure_is_from": "the Materials Project"}, {"formula": "Ba2Sn", "space_group": "Pnma", "share_of_atoms": 0.214, "formation_energy_eV_per_atom": -0.769, "structure_is_from": "the Materials Project"}, {"formula": "BaNi2Ga3", "space_group": "Cmcm", "share_of_atoms": 0.086, "formation_energy_eV_per_atom": -0.483, "structure_is_by_analogy": true}, {"formula": "Ba3Sn2", "space_group": "P4_32_12", "share_of_atoms": 0.071, "formation_energy_eV_per_atom": -0.802, "structure_is_from": "the Materials Project"}], "energy_above_that_mixture_meV_per_atom": 205}, "structure": {"cell": {"a": 4.377, "c": 10.37}, "sites": [["Ba", "2g", 0, 0.5, 0.2375], ["Ni", "1a", 0, 0, 0], ["Ni", "1b", 0.5, 0.5, 0], ["Ni", "2g", 0, 0.5, 0.6299], ["Ga", "1c", 0.5, 0.5, 0.5], ["Ga", "2g", 0, 0.5, 0.8961], ["Sn", "1d", 0, 0, 0.5]], "relaxed_in": "r²SCAN", "before_relaxation": {"source": "a guess, made by putting other elements into a known structure and scaling its cell", "space_group": "P-4m2", "cell": {"a": 4.453, "c": 9.937}, "sites": [["Ba", "2g", 0, 0.5, 0.2473], ["Ni", "1a", 0, 0, 0], ["Ni", "1b", 0.5, 0.5, 0], ["Ni", "2g", 0, 0.5, 0.6233], ["Ga", "1c", 0.5, 0.5, 0.5], ["Ga", "2g", 0, 0.5, 0.8765], ["Sn", "1d", 0, 0, 0.5]]}}, "notes_on_the_results": {"notes": ["DFT reaches this structure both by itself and after a learned potential has taken the relaxation's first steps. No distortion of lower symmetry was looked for, except any that an order of spins or orbitals brings, so the crystal may be unstable against one.", "The formation energy is relative to bcc Ba, ferromagnetic fcc Ni, α-Ga and grey Sn.", "No lower state came from starting with parallel or opposed spins."]}, "run_times": {"relaxation_and_ground_state": ["The learned potential PET-OMat, first guess at the structure, which DFT may not use (10 atoms): 14 s on 4 vCPUs (AMD EPYC).", "r²SCAN single point, 10 runs (10 atoms): from 15 s (192 k-points, light settings) to 50 s (192 k-points, spin-polarised, light settings) on 4 vCPUs (AMD EPYC), summing to 5.3 min.", "r²SCAN single point, 3 runs (20 atoms, spin-polarised, light settings): from 28 s (96 k-points) to 50 s (128 k-points) on 16 vCPUs (AMD EPYC), summing to 1.8 min.", "r²SCAN relaxation (10 atoms, 196 k-points, 6 steps): 14 s on 16 vCPUs (AMD EPYC).", "r²SCAN relaxation (10 atoms, 72 k-points, 6 steps): 26 s on 4 vCPUs (AMD EPYC).", "r²SCAN single point with band energies (10 atoms, 256 k-points, bands at 115 k-points): 17 s on 16 vCPUs (AMD EPYC).", "r²SCAN single point with density of states (10 atoms, 147 k-points, 1,176-point k-mesh for the density of states): 18 s on 16 vCPUs (AMD EPYC).", "r²SCAN+SOC single point with density of states (10 atoms, 147 k-points, 1,176-point k-mesh for the density of states): 43 s on 16 vCPUs (AMD EPYC).", "Together these used 77 vCPU-minutes."]}}